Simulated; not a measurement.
{"formula": "Ra2YBiO6", "space_group": "Fm-3m", "property": "refractive index and optical absorption", "method": {"name": "r²SCAN by independent particles, moved to HSE06's gap, without excitons, local fields, phonons or spin–orbit coupling", "program": "dft", "known_error": "In our tests on 54 crystals with direct gaps over 1.2 eV, it missed the refractive index measured below the gap by 3% on average, while Abbe numbers were about a quarter too high, and absorption near the edge was often only half the measured."}, "notes": ["If p, d or f levels of Bi form a band edge, spin–orbit coupling mixes them, which can brighten a weak or forbidden transition, though not one that parity forbids.", "The onsets share the error of HSE06's gap. In our tests on 150 semiconductors to which it gave 1 to 4 eV, HSE06 missed the measured gap by 0.3 eV on average, and was up to about 1 eV too narrow in ionic ones.", "The remaining notes are on the crystal's structure and ground state.", "Nearly all the compounds of Ra from which the hull is built are copies of like elements' compounds, so a missing competing phase is likelier than usual.", "The gap in r²SCAN is typically 20 to 30% too narrow, by our tests."], "structure": {"cell": {"a": 8.685}, "sites": [["Ra", "8c", 0.25, 0.25, 0.25], ["Y", "4a", 0, 0, 0], ["Bi", "4b", 0.5, 0.5, 0.5], ["O", "24e", 0.2574, 0, 0]], "relaxed_in": "r²SCAN", "starting_structure": "a guess, made by putting other elements into another crystal's structure, with its cell estimated from like compounds, by learned potentials and a fit to DFT's volumes"}, "values": {"refractive_index_at_long_wavelengths": 2.04, "electronic_permittivity": 4.15, "refractive_index_at_589_nm": 2.09, "abbe_number": 26, "onset_of_direct_absorption_at_1_per_μm_eV": 3.95, "onset_above_band_gap_eV": 0.38, "onset_of_direct_absorption_at_10_per_μm_eV": 4.33, "direct_absorption_at_589_nm_per_μm": 0, "efficiency_of_an_ideal_solar_cell_0.5_μm_thick_by_direct_absorption_percent": 0.1}, "ground_state": {"method": "r²SCAN", "program": "dft", "energy_above_hull_meV_per_atom": 0, "magnetic_order": "none"}, "notes_on_the_results": {"notes": ["Every transition is moved up by 0.99 eV, which makes the least direct gap 3.58 eV, as in HSE06. That is also its band gap.", "The transition across r²SCAN's least direct gap, at Γ, is forbidden or nearly so: its Kane energy 2|p|²/m is under 0.01 eV. The first transition at that point whose mean Kane energy is 1 eV or more lies 0.37 eV higher.", "Direct absorption that is under 1 per μm, but can still matter in a thick piece, begins at the least direct gap of 3.58 eV.", "Up to 11 eV, the mean ε₂, smoothed by 0.1 eV, has peaks of 4.0 at 4.7 eV and 6.2 at 8.2 eV.", "The remaining notes are on the crystal's structure and ground state.", "The crystal's relaxation began in space group R-3 with 10 atoms in the primitive cell, and ended within 0.03 Å of the higher symmetry of space group Fm-3m."]}, "run_times": {"this_property": ["HSE06 single point (10 atoms, 4×4×4 k-mesh): 15 s on 16 vCPUs (Intel Xeon).", "r²SCAN single point with independent-particle optics, 2 runs (10 atoms, 5×5×5 k-mesh): 17 s (1 k-point for the optics, 33 empty bands) and 26 min (49 empty bands, k·p interpolation between the k-points) on 4 vCPUs (Intel Xeon).", "Together these used 1.8 vCPU-hours."]}}